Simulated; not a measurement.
{"formula": "Ba4ZnNb3O12", "space_group": "Im-3m", "property": "Bader charges", "method": {"name": "r²SCAN, with Bader's analysis of the density", "program": "our DFT code", "known_error": "In our tests on over 100 crystals, our DFT code's and VASP's mean charges of an element differed by 0.01 e in the median, and by about 0.3 e at most, in perchlorates, where our DFT code's match a calculation with all the electrons."}, "notes": ["A Bader charge is not an oxidation state: in a salt it's usually smaller, and in an alloy it also counts how the atoms share the space.", "Our own script averages the atoms' charges, and gives any maximum of the density on a bond between two like atoms of a non-metal or metalloid to those atoms.", "Electrons between the atoms, as in an electride, count as an atom's unless the density has a maximum there.", "The remaining notes are on the crystal's structure and ground state.", "Without a U, r²SCAN can turn an insulating oxide or halide with moments into a metal.", "r²SCAN can give a metal moments that are too large, or that the real one lacks, and can choose the wrong order."], "caution": "The crystal's structure or ground state is in some doubt; see the notes after the results.", "values": {"mean_charges_e": {"Ba": 1.59, "Zn": 1.38, "Nb": 2.7, "O": -1.32}, "mean_basin_volumes_Å3": {"Ba": 21.4, "Zn": 8.9, "Nb": 9.2, "O": 12.8}}, "structure": {"cell": {"a": 8.199}, "sites": [["Ba", "8c", 0.25, 0.25, 0.25], ["Zn", "2a", 0, 0, 0], ["Nb", "6b", 0, 0.5, 0.5], ["O", "12d", 0.25, 0, 0.5], ["O", "12e", 0.2614, 0, 0]], "relaxed_in": "r²SCAN", "starting_structure": "a calculated one from the Alexandria database"}, "ground_state": {"method": "r²SCAN", "program": "our DFT code", "energy_above_hull_meV_per_atom": 43, "magnetic_order": "ferromagnetic"}, "notes_on_the_results": {"notes": ["The remaining notes are on the crystal's structure and ground state.", "The ground state's Fermi level lies about 0.4 eV above a gap of about 2.4 eV, with 1 electron between them for every 20 atoms. A functional without exact exchange, or a high symmetry, can spread out a carrier that the real crystal traps."]}, "run_times": {"this_property": ["Our DFT code, r²SCAN single point with Bader charges (20 atoms, 7×7×7 k-mesh, spin-polarised): 20 s on 16 vCPUs (AMD EPYC)."]}}